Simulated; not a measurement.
{"formula": "Cu2InAlS4", "space_group": "I-4", "property": "point defect", "of": {"defect": "Co on Cu's site", "site": ["Cu", "2a", 0, 0, 0]}, "method": {"name": "r²SCAN supercell at one k-point, searched from several starting structures in PBEsol, corrected for its size, and set against HSE06's band edges", "program": "VASP 6.6.1, with our DFT code for the band edges and the permittivity, and pydefect 0.10.1 for the correction", "known_error": "Twenty-nine levels of Ti to Cu, nearly all in tetrahedral semiconductors, were 0.2 eV from measured ones on average, but both in gaps of over 3.5 eV were 0.8 too high; formation energies were 0.5 eV off for Schottky and Frenkel pairs, nearly all in halides, and a like calculation of neutral oxygen vacancies was 0.8 eV off."}, "notes": ["Only the nearest neighbours are listed, so longer bonds may be left out.", "The remaining notes are on the crystal's structure and ground state.", "r²SCAN puts Cu's and Ag's filled d levels too high, so such a compound's gap is typically 0.6 to 1.1 eV too narrow, and can close."], "caution": "Some of these results are doubtful; see the notes after them.", "values": {"host_band_gap_eV": 2.06, "stable_charges": [1, 0], "further_charges_may_be_stable": true, "transition_levels": [{"charges": "+1/0", "above_valence_band_eV": 1.26, "below_conduction_band_eV": 0.8}], "formation_energy_with_fermi_level_at_valence_band_top_eV": {"+1": -0.83, "0": 0.43, "-1": 2.9}, "formation_energy_with_fermi_level_in_mid_gap_eV": 0.2, "growth_for_these_energies": {"favours_the_defect": "most", "chemical_potentials_from_elements_at_0_K_eV": {"Co": 0.0, "Cu": -0.11}, "in_equilibrium_with": ["elemental Co", "solid CuInS₂ from the Materials Project", "solid CoS from our own calculations", "solid CuIn₅S₈ from the Materials Project"]}, "unpaired_electrons": {"+1": 3, "0": 2}, "capture_of_a_carrier": {"charge_before": 0, "captures": "hole", "zero_phonon_line_eV": 1.26, "relaxation_energy_eV": 0.2, "mean_phonon_energy_meV": 28, "huang_rhys_factor": 7.4, "classical_barrier_to_nonradiative_capture_eV": 1.36, "emission_peak_if_radiative_eV": 1.06, "emission_width_at_300_K_eV": 0.25}}, "structure": {"cell": {"a": 5.406, "c": 10.805}, "sites": [["Cu", "2a", 0, 0, 0], ["Cu", "2c", 0, 0.5, 0.25], ["In", "2b", 0, 0, 0.5], ["Al", "2d", 0, 0.5, 0.75], ["S", "8g", 0.2319, 0.2399, 0.8674]], "relaxed_in": "r²SCAN", "starting_structure": "a calculated one from the Materials Project"}, "ground_state": {"method": "r²SCAN", "program": "our DFT code", "energy_above_hull_meV_per_atom": 5, "magnetic_order": "none"}, "notes_on_the_results": {"notes": ["Charges from +4 to −2 were calculated, in a supercell of 48 atoms whose images lie 10.1 Å apart. There, at one mean-value k-point, away from Γ, VASP relaxed 34 defect structures with PBEsol, and then, with r²SCAN, the best at each charge that the defect held. A relaxation stops, often at its first step in the second functional, once it is predicted to gain under 4 meV more in the first or 8 meV in the second, and that gain is counted. One that runs out of steps may have up to 50 meV left. The size correction (after Kumagai and Oba) uses a static permittivity of 9.2 to 9.7 by axis. Of two sites it is on the one that is lowest at a charge of +2, by 0.01 eV in PBEsol. Its other charges were started only there, and on another site its levels may differ.", "Aligned by the mean electrostatic potential, HSE06's valence-band top lies 0.77 eV below r²SCAN's, and its conduction-band bottom 0.10 eV above r²SCAN's, whose gap is 1.19 eV with the supercell's settings. Unless it is said below, a deep level stays put while those edges move, so its depth changes by that edge's shift.", "No negative state was found to be stable in the gap (though the crossing (0/−1) lies only 0.40 eV inside the conduction band).", "At a charge of +1, with three unpaired electrons and 85% of the atoms' spin on one Co, it has 4 S at 2.30 Å, where Cu had 4 S at 2.30 Å. At a charge of 0, with two unpaired electrons and 94% of the atoms' spin on one Co, it has 4 S at 2.26 to 2.32 Å, where Cu had 4 S at 2.30 Å.", "These energies put the crystal 5 meV per atom above its competing phases of other formulas, which is within the functional's error, so it is taken as level with them, which narrows the chemical potentials' range or fixes them.", "At a charge of 0 the defect can capture a hole from the valence-band top, which frees 1.26 eV. The atoms then move, by 2.2 amu^½ Å in mass-weighted distance, and give 0.20 eV to phonons, so the emission peaks at 1.06 eV. Of that relaxation, 0.09 eV is the correction for the cell's size, mostly for the ions' polarisation beyond it. The motion and its forces are only those within the cell. By the forces that set off that motion, the phonons' mean energy is 28 meV, and so the Huang–Rhys factor is 7.4. That makes the band 0.18 eV wide at half its height in the cold, and 0.25 eV at 300 K. The two states' parabolas cross 1.4 eV up, which is the classical barrier to capture without light. Any error in HSE06's gap passes into these energies. Stiff modes rule the phonons' mean energy, so the Huang–Rhys factor is a lower bound. This isn't the light of a transition within Co's own d or f shells, which wasn't calculated. In our tests in GaN, this method's emission peaks were 0.15 to 0.9 eV too low.", "Where Co has a partly filled d or f shell, its levels are less sure, since r²SCAN misplaces such a shell. At a charge of +2 a state with two unpaired electrons lay lowest in PBEsol, but had some of its charge in a band. So the one that was kept, with no unpaired electrons, may be an excited state, and that charge more stable than it seems.", "These numbers aren't settled, and are only for information. With the Fermi level at the valence-band top, the formation energy came out at 3.75 eV at a charge of +4.", "With the Fermi level at the valence-band top, the formation energy is 0.45 eV at a charge of +2 and 5.61 eV at −2. By these runs those charges are never stable, and in a larger cell the defect may not keep them.", "With the Fermi level less than 0.83 eV above the valence-band top its energy is below zero, so it would form until it had pushed the Fermi level back."]}, "run_times": {"this_property": ["Our DFT code, r²SCAN single point (8 atoms, 75 k-points): 6 s on 4 vCPUs (Intel Xeon 6975P-C).", "Our DFT code, HSE06 single point (8 atoms, 5×5×5 k-mesh): 42 s on 16 vCPUs (AMD EPYC).", "Our DFT code, r²SCAN single point with band energies (8 atoms, 128 k-points, bands at 4 k-points): 8 s on 4 vCPUs (AMD EPYC).", "Our DFT code, r²SCAN DFPT Γ-point phonons, permittivity and Born charges with their ground state (8 atoms, 128 k-points, further k-points of its own for the field's response): 32 s on 16 vCPUs (AMD EPYC 9R45).", "pydefect, finite-size charge corrections, 39 runs: 2 to 3 s each on 4 vCPUs, summing to 99 s.", "Its runs, timed or not, include those on the perfect crystal, and any on an element, but not those behind its hull of competing phases."]}}